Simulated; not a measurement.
{"formula": "YAg5Ga7", "space_group": "Imm2", "property": "optical response and colour of a metal", "method": {"name": "r²SCAN", "program": "dft", "known_error": "In our tests on 21 metals, its reflectance near 633 nm missed the measured one by 4 percentage points in the median, but by 19 to 28 in copper, TiN and AuAl₂, and in an earlier test by 38 in VN."}, "notes": ["The spectrum is that of independent particles, without local fields or spin–orbit coupling. The free electrons' damping isn't calculated, but taken as 0.1 eV. The transitions between bands are smeared by 0.1 eV, and their lifetimes, which would smooth peaks and dips, are left out.", "A reflectance is a flat surface's at normal incidence, and the colour is that of its mirror reflection in daylight. They and ε are means over polarisations. The film is free-standing and has that mean ε, and the sunlight is AM1.5G. The sphere is far smaller than the wavelength, and a value for a range is a mean over photon energy.", "r²SCAN puts the filled d bands of Ag too high, so any transitions from them begin too low, in a true metal by some tenths of an eV.", "The lowest plasmon is taken as the first energy at which ε₁ rises through zero with an ε₂ under 2, or under 5 if that zero is sharp. The strongest peak of energy loss can lie far higher. Over 8 eV ε₁ often grazes zero, so the plasmon can be many eV wide, and another zero could have counted. Its energy hasn't been tested against measurement."], "values": {"unscreened_plasma_energy_of_free_electrons_eV": 4.64, "least_unscreened_plasma_energy_over_polarisations_eV": 4.57, "polarisation_of_plasmon_and_onset": "none, as they are those of the mean ε", "lowest_plasmon_eV": 12.92, "interband_onset_eV": null, "reflectance_percent": {"450 nm": 67, "550 nm": 68, "633 nm": 70, "650 nm": 71}, "permittivity_at_633_nm": {"ε1": -16, "ε2": 26}, "interband_ε2": {"0.5 eV": 91, "0.75 eV": 78, "1 eV": 64, "1.25 eV": 55, "1.5 eV": 42, "2 eV": 25, "3 eV": 14, "5 eV": 4.4}, "plasmonic_quality_−ε1/ε2_at_633_nm": 0.59, "colour_CIELAB": {"L*": 86, "a*": 1, "b*": 1, "C*": 2}, "sunlight_absorbed_by_an_opaque_piece_percent": 29, "daylight_through_a_10_nm_film_percent": 17, "width_of_hyperbolic_range_eV": 0.0, "absorption_of_a_small_sphere_in_water_um2_per_um3": {"400 to 700 nm": 12, "700 to 1350 nm": 2.8}, "mean_interband_ε2_from_800_to_2500_nm": 64}, "structure": {"cell": {"a": 5.63, "b": 9.419, "c": 8.8}, "sites": [["Y", "2a", 0, 0, 0], ["Ag", "2b", 0, 0.5, 0.2606], ["Ag", "8e", 0.2491, 0.2563, 0.7468], ["Ga", "2a", 0, 0, 0.3562], ["Ga", "2a", 0, 0, 0.6454], ["Ga", "2b", 0, 0.5, 0.7329], ["Ga", "4d", 0, 0.3207, 0.4941], ["Ga", "4d", 0, 0.3475, 0.0004]], "relaxed_in": "r²SCAN", "starting_structure": "a calculated one from the Alexandria database"}, "ground_state": {"method": "r²SCAN", "program": "dft", "energy_above_hull_meV_per_atom": 70, "magnetic_order": "none"}, "notes_on_the_results": {"notes": ["The free electrons' plasma energy is 4.64 eV (4.7 along a, 4.6 along b and 4.7 along c). With the transitions between bands, the lowest plasmon lies at 12.92 eV, where the mean ε₁ rises through zero and ε₂, with the free electrons' part, is 0.78.", "The mean ε₂ of the transitions between bands is already over 1 at 0.3 eV, the lowest energy that is looked at, so no onset is given. A clear window, in which it stays under 1 just above the plasmon, is looked for only where the plasmon lies under 5 eV.", "At 633 nm, depending on the polarisation, it reflects 72% along a, 72% along b and 67% along c, a contrast of 5 points.", "The absorption of a small sphere of it in water has no strong, clear peak between 0.5 and 5 eV, but rises to 114 μm² per μm³ by 5 eV. The sphere's plasmon needs ε₁ near −3.5 and a small ε₂.", "From 0.61 eV to 1.02 eV, ε₁ is negative for one polarisation and positive for another. But to count as hyperbolic it has to be larger in size than ε₂ in both, and no such range is 0.05 eV wide. Within that stretch it comes nearest at 0.68 eV, where ε is 6.9 + 76i along a, −42 + 110i along b and −17 + 77i along c."]}, "run_times": {"this_property": ["r²SCAN single point with independent-particle optics (13 atoms, 288 k-points, 144-point k-mesh for the optics, 174 bands, k·p interpolation between the k-points): 4.0 min on 4 vCPUs (Intel Xeon)."]}}